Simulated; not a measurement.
{"formula": "Sr2NdTaO6", "space_group": "P2_1/c", "property": "orbital make-up of the electronic states", "method": {"name": "r²SCAN, with Löwdin's projections of the states", "program": "our DFT code", "known_error": "In our tests on 61 crystals, our DFT code and VASP agreed within 0.05 eV on a centre and 1 point on a share nine times in ten, but another choice of orbitals often changes a share by 10 to 60% of itself, and typically moves a centre by 0.1 eV, or by 0.3 for an early metal's d and 0.7 for a metal's p."}, "notes": ["Our DFT code projects the states on free atoms' orbitals, made orthogonal by Löwdin's method, and our own script averages over energy, so counts and shares are approximate.", "A shell's centre is the mean energy of the middle 80% of its filled states, over all its element's atoms, and its marks are the means around their 10% and 90% points. Its count includes its share of the bonds, so a formally empty shell has one too.", "What a shell has below the lowest energy that is counted, as in the 2s bands of N, O and F, is left out, so its count can be short.", "Energies are from the valence-band top, and states are counted down to −12 eV. A shell may have gaps between its marks, so its centre is a mean and needn't be a level. Weight in a distant band can pull a mark far out, and the centre too.", "The shares of the highest filled and the lowest empty state are means over any states that are degenerate with them. Those within 0.3 eV can differ, since a flatter band nearby can outweigh that state.", "The rest of the states lies in shells that aren't named, such as most elements' outer s, or in no orbital, as between the atoms. Most metals' empty p shells aren't projected on, so their neighbours' counts and shares take in part of that weight.", "The empty d shell of Sr is projected on for the shares, and not for the counts.", "The d shells of Sr and Nd are wide enough to take in part of the neighbours' states, so their weight in the filled states can be too high.", "These states are calculated without spin–orbit coupling, which would split Ta 5d.", "The remaining notes are on the crystal's structure and ground state.", "Nd is calculated as trivalent, with its 4f electrons held in the core, so their moment and levels are left out. Its PAW file is pslibrary's, regenerated with an added f projector that was set by agreement with VASP.", "The gap in r²SCAN is usually too narrow, but the 4f levels that are left out, above all Pr's and Tb's, can really lie inside a wide gap, and make the real one narrower still.", "The ground state's values with spin–orbit coupling are our DFT code's without it, plus the changes that VASP finds in r²SCAN, since our DFT code can't add it with our PAW files that hold 4f electrons in the core."], "values": {"filled_shells": {"Nd 5d": {"electrons_per_atom": 1.3, "centre_eV": -2.17, "lower_mark_eV": -3.6, "upper_mark_eV": -0.7}, "Ta 5d": {"electrons_per_atom": 2.3, "centre_eV": -3.04, "lower_mark_eV": -3.6, "upper_mark_eV": -2.4}, "O 2p": {"electrons_per_atom": 5.1, "centre_eV": -1.52, "lower_mark_eV": -3.3, "upper_mark_eV": -0.3}}, "shares_within_0.3_eV_of_the_valence_band_top_percent": {"O 2p": 95, "Sr 4d": 2, "Nd 5d": 1, "the rest": 3}, "shares_within_0.3_eV_of_the_conduction_band_bottom_percent": {"Ta 5d": 52, "Nd 5d": 32, "Sr 4d": 7, "O 2p": 6, "the rest": 2}, "shares_of_the_highest_filled_state_percent": {"O 2p": 96, "Sr 4d": 1, "the rest": 3}, "shares_of_the_lowest_empty_state_percent": {"Ta 5d": 52, "Nd 5d": 35, "Sr 4d": 7, "O 2p": 4, "the rest": 2}}, "structure": {"cell": {"a": 5.871, "b": 6.015, "c": 10.203, "beta": 124.82}, "sites": [["Sr", "4e", 0.2604, 0.0443, 0.7487], ["Nd", "2a", 0, 0, 0], ["Ta", "2d", 0.5, 0, 0.5], ["O", "4e", 0.1772, 0.0352, 0.2722], ["O", "4e", 0.2735, 0.6863, 0.0469], ["O", "4e", 0.3732, 0.2729, 0.555]], "relaxed_in": "r²SCAN", "starting_structure": "a measured one from the Crystallography Open Database"}, "ground_state": {"method": "r²SCAN", "program": "our DFT code", "energy_above_hull_meV_per_atom": 0, "magnetic_order_without_4f_moments": "none"}, "run_times": {"this_property": ["Our DFT code, r²SCAN single point with density of states, 2 runs (20 atoms, 60 k-points, 630-point k-mesh for the density of states): 41 to 43 s each on 16 vCPUs (AMD EPYC).", "Of these, the runs added for the analysis of the shells (methods run: r²SCAN) used 11 vCPU-minutes.", "Of these, the runs added for the analysis of the band edges (methods run: r²SCAN) used 11 vCPU-minutes.", "A calculation may also rest on runs that weren't added for it."]}}